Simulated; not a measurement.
{"formula": "ZrSiS", "space_group": "P4/nmm", "property": "sound speeds, the Debye temperature, and rough estimates of the thermal conductivity", "method": {"name": "Christoffel's equation for sound, starting from the crystal as relaxed in LDA", "program": "dft", "run_in": "LDA", "by_quantity": ["Debye temperature, longitudinal speed of sound, transverse speed of sound: LDA, from the elastic constants"], "in_general": "The elastic constants, from strained cells in the ground state's own method, give the speeds and the Debye temperature. Cahill's model gives the conductivity of a glass, and Slack's formula a rough one for the crystal, with no scattering calculated and the anharmonicity guessed from Poisson's ratio. In our test on 51 measured crystals, with r²SCAN's elastic constants, Slack's was typically off by a factor of 2.6, either way. The ground state's own program gives the stresses. Our own scripts fit the elastic constants to them, and apply the published formulas."}, "structure": {"origin_choice": 2, "cell": {"a": 3.499, "c": 7.97}, "sites": [["Zr", "2c", 0.25, 0.25, 0.2713], ["Si", "2a", 0.75, 0.25, 0], ["S", "2c", 0.25, 0.25, 0.6204]], "relaxed_in": "LDA", "starting_structure": "a measured one from the Crystallography Open Database"}, "values": {"longitudinal_sound_speed_of_a_polycrystal_in_km/s": 7.42, "shear_sound_speed_of_a_polycrystal_in_km/s": 4.44, "Debye_mean_of_the_sound_speeds_in_km/s": 4.89, "highest_sound_speed_in_any_direction_in_km/s": 8.01, "lowest_sound_speed_in_any_direction_in_km/s": 4.18, "acoustic_impedance_of_a_polycrystal_in_MRayl": 38.2, "Debye_temperature_from_the_elastic_constants_in_K": 575, "least_lattice_thermal_conductivity_at_300_K_by_Cahill's_model_in_W/(m_K)": 1.15, "lattice_thermal_conductivity_at_300_K_by_Slack's_formula_in_W/(m_K)": null}, "notes_on_the_results": {"notes": ["Sound, from the elastic constants by the DFT code's LDA: in a polycrystal 7.42 km/s lengthwise and 4.44 in shear, from a bulk modulus of 148 GPa, a shear modulus of 102 GPa and a density of 5.15 g/cm³. Its acoustic impedance is 38.2 MRayl.", "The three waves' speeds in km/s are 7.42, 5.30 and 4.24 along a; 6.98, 4.24 and 4.24 along c. Over all directions they range from 4.18 to 8.01.", "Debye temperature: 575 K, from a mean speed of 4.89 km/s, which is over the single crystal's directions and weights the slowest waves most.", "Cahill's model gives 1.15 W/(m K) at 300 K for the conductivity that its lattice would have as a glass, which is roughly the least that it could have.", "In LDA it is a metal, whose electrons carry and scatter heat, so Slack's estimate is left out."]}, "run_times": {"this_calculation": ["LDA relaxation in a fixed cell for the elastic constants, 4 runs (6 atoms, 3,249 k-points): from 8 s (3 steps) to 33 s (5 steps) on 16 vCPUs, summing to 88 s."]}}